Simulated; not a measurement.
{"material": "amorphous SiO₂/largely crystalline HfO₂ with an oxide layer of 50% W and 50% Zr, at 10.9×10¹⁴ cations/cm²", "family": "thinner and thicker dipole layers between amorphous silica and largely crystalline hafnia", "design": {"dopant": "Zr", "codopant": "W", "share": 50, "cations": 12}, "added_cations_1e14_per_cm2": {"W": 5.44, "Zr": 5.44}, "method": "Learned potentials made this structure. NEP89 quenched the two films, and PET-MAD relaxed them, and then, with every mass set to 25 u, melted the middle of the stack at 5000 K, held it at 3200 K for 4.5 ps, cooled it to 1400 K in 9 ps and then to 100 K, and relaxed it. r²SCAN at 500 eV (PAW, Γ point, dipole correction) then relaxed it for up to 12 steps, towards 0.12 eV/Å. Atoms tagged 0 stayed where the potentials put them, and those tagged 2 moved as one body. The undoped stacks' and crystalline oxides' values were calculated beforehand in the DFT code, with the same PAW files. A threshold shift is the vacuum step of a blank, which is the same stack with a layer of HfO₂, less this stack's. The blank's layer has as many cations as this one. What HSE06 adds to the blank is taken from a blank with eight. No cell was tested for whether bonds still join the silica to the hafnia.", "check_against_measurements": "At this dose the method failed its check. With La, Al and Y, mean shifts from the blank were 0.37 V off, where predicting no shift gives 0.29, though the three came out in the measured order. From the stack with no layer, which wasn't the check's zero, they were 0.20 V off. The measured values were interpolated or scaled from other doses, and the other elements and quantities are unchecked at this one. No measured shift was compared for W. No measured shift was compared for Zr.", "limits": "There is no silicon channel, gate metal or fixed charge, and the layer was put at the interface by hand. The potentials have no explicit long-range electrostatics. PET-MAD's energies favour large dipoles more than r²SCAN's do, so it probably exaggerates differences between layers. The slab's free faces can set its gap. The melt's height is fixed by an assumed volume for each oxide, which the added thickness mostly repeats.", "note": "This is one small glass. Its step scatters from glass to glass by 0.6 to 1.2 V, depending on the layer, so only the mean of many is a prediction. A state's shares are as the DFT code divides it among the atoms, and another division would give other shares.", "zero_of_the_shifts": "The blank only adds HfO₂ to HfO₂, which should shift nothing, yet its vacuum step lies 0.41 ± 0.05 V from that of the stack with no layer, for an unknown cause. So the zero of these shifts is unsure by about that much, and those from the blank were mostly more negative than the measured ones. This layer's mean shift is negative from the blank and positive from the stack with no layer, so the calculation doesn't show which way it moves a threshold.", "threshold_shift_of_all_cells_V": {"mean": -0.16, "standard_error": 0.068, "cells": 128, "mean_from_the_stack_with_no_layer": 0.25}, "r2SCAN": {"vacuum_step_hafnia_less_silica_eV": -1.306, "slab_gap_eV": 2.966, "highest_filled_state_shares": {"O": 0.94, "Si": 0.0, "Hf": 0.05, "W": 0.0, "Zr": 0.01}, "lowest_empty_state_shares": {"O": 0.39, "Si": 0.02, "Hf": 0.0, "W": 0.58, "Zr": 0.01}, "threshold_shift_V": 0.209, "largest_force_left_eV_per_angstrom": 0.69, "dopants": {"W": {"effective_coordination_number": 4.76, "oxygen_bond_angstrom": 1.856, "share_of_its_oxygens_on_Si": 0.31, "share_of_its_oxygens_on_Hf": 0.31}, "Zr": {"effective_coordination_number": 5.67, "oxygen_bond_angstrom": 2.094, "share_of_its_oxygens_on_Si": 0.1, "share_of_its_oxygens_on_Hf": 0.68}}, "Si_O_Si_bridges": 42, "oxygens_on_one_Si": 12, "O_O_bonds": 0}, "structure_from_the_learned_potentials": {"cell_angstrom": [10.5, 10.5, 32.0], "elements": "O O Si O Si Si Si O O O O Si O O O O O O O Si O Si O Si O Si Si O O Si O Si O O O O O Si O O Si O Si Si O O Si O O O O Si Si O O O Si O Si O O O O O O O O Si O Si Si O O O O O Hf O O Hf Hf Hf O O Hf O O O O O Hf O O Hf Hf Hf Hf O O O O O Hf O Hf O O O Hf O O O O O O O Hf Hf Hf Hf Hf O Hf Hf O O O O O O Hf O O Hf O O O Hf O O Hf O O O O O O O O W Zr O O W Zr O O O O O Zr O O O O W O O O O Zr O W O W O Zr W Zr O O O O O O O", "tags": "101011100100100101101010100100100100001110111010000001001110011101100010112121111111211222211212121111211221211222221111112121111111211112211111111111111111111111111111111111111111111111", "positions_angstrom": [[1.38, 0.832, 11.631], [4.858, 1.587, 7.68], [4.941, 6.791, 9.546], [4.294, 5.002, 6.759], [9.838, 3.622, 12.251], [2.978, 1.198, 11.678], [0.086, 5.685, 15.96], [9.667, 4.363, 6.163], [8.791, 8.791, 8.307], [0.564, 4.618, 11.979], [9.619, 6.216, 7.826], [8.195, 3.984, 6.784], [3.995, 5.876, 10.503], [8.882, 0.385, 5.212], [7.023, 5.058, 6.428], [9.888, 9.899, 14.203], [2.601, 3.229, 5.947], [3.872, 0.889, 15.454], [9.178, 0.512, 9.77], [2.325, 1.642, 6.048], [8.05, 7.928, 20.22], [7.65, 1.052, 6.058], [5.898, 8.875, 12.85], [9.894, 7.629, 8.563], [4.838, 6.209, 19.551], [5.708, 5.776, 7.016], [1.197, 8.036, 6.287], [0.211, 7.165, 12.623], [0.794, 8.129, 7.884], [0.125, 5.529, 6.733], [5.895, 7.734, 10.45], [8.999, 10.402, 8.312], [2.305, 1.253, 7.651], [6.949, 5.77, 14.65], [0.942, 1.291, 5.305], [7.701, 0.554, 7.61], [5.988, 5.991, 8.603], [3.509, 1.893, 8.558], [6.952, 10.046, 10.756], [8.159, 7.904, 11.895], [3.842, 6.324, 12.05], [0.524, 9.231, 5.435], [6.743, 8.627, 11.49], [4.28, 9.099, 12.933], [0.475, 5.454, 14.435], [8.339, 3.732, 8.381], [0.995, 5.796, 12.966], [3.242, 3.494, 8.567], [4.696, 9.592, 7.124], [5.389, 7.23, 6.354], [7.774, 2.646, 6.005], [4.857, 0.524, 6.423], [4.173, 8.086, 7.032], [7.149, 2.112, 10.249], [3.883, 7.493, 8.525], [3.593, 0.827, 5.439], [7.937, 3.525, 9.984], [3.883, 10.461, 12.193], [9.769, 7.966, 11.594], [1.544, 5.079, 7.393], [6.196, 0.616, 5.524], [8.658, 0.891, 12.243], [6.143, 3.309, 13.346], [10.036, 7.35, 10.135], [0.556, 6.672, 5.666], [9.354, 3.292, 10.747], [2.6, 5.769, 12.892], [10.387, 0.167, 5.792], [2.803, 8.039, 6.171], [2.924, 4.26, 7.162], [7.949, 0.805, 10.786], [10.269, 0.291, 7.402], [5.17, 2.702, 23.525], [8.61, 0.956, 23.991], [6.223, 4.455, 24.964], [5.491, 7.769, 16.5], [1.949, 6.201, 25.941], [2.366, 9.619, 20.436], [5.794, 0.896, 21.05], [1.616, 6.209, 22.287], [6.75, 6.277, 20.42], [1.263, 2.555, 18.331], [10.19, 9.715, 21.392], [8.632, 7.941, 23.955], [9.634, 0.952, 25.719], [8.622, 4.457, 23.968], [3.233, 4.419, 22.16], [6.222, 0.954, 24.972], [8.42, 2.702, 26.066], [3.278, 7.953, 25.903], [7.111, 6.207, 24.346], [1.462, 0.65, 14.141], [10.156, 2.722, 21.407], [1.949, 9.698, 25.945], [4.224, 7.948, 24.054], [7.112, 2.704, 24.347], [1.644, 2.726, 22.217], [8.418, 6.197, 26.061], [7.66, 6.191, 22.3], [10.149, 6.193, 21.451], [9.651, 9.538, 18.088], [2.688, 6.192, 24.084], [9.636, 4.453, 25.706], [2.24, 2.845, 20.241], [6.766, 9.699, 20.365], [3.274, 0.951, 25.892], [0.197, 2.695, 25.003], [5.726, 7.974, 21.092], [7.112, 9.705, 24.349], [2.382, 6.085, 20.336], [5.153, 6.199, 23.544], [8.417, 9.699, 26.072], [0.196, 6.2, 25.005], [0.196, 9.698, 25.014], [6.221, 7.954, 24.973], [0.909, 4.448, 26.779], [4.218, 4.444, 24.058], [4.213, 0.963, 24.04], [3.891, 7.937, 20.214], [9.244, 4.458, 22.007], [6.718, 2.609, 20.448], [2.862, 7.876, 18.271], [9.634, 7.953, 25.715], [9.212, 7.971, 21.93], [3.276, 4.454, 25.891], [0.744, 0.969, 22.813], [0.728, 4.45, 22.825], [2.707, 9.706, 24.083], [0.459, 7.838, 19.384], [4.782, 9.656, 19.494], [1.288, 6.313, 18.649], [5.153, 9.705, 23.538], [0.908, 0.953, 26.788], [9.278, 0.955, 22.043], [1.451, 9.451, 16.614], [4.805, 2.644, 19.566], [0.705, 7.948, 22.827], [1.948, 2.7, 25.939], [0.907, 7.947, 26.786], [7.726, 9.703, 22.308], [1.61, 9.684, 22.321], [0.096, 0.971, 19.053], [7.713, 2.71, 22.304], [2.698, 2.699, 24.076], [1.363, 5.05, 16.764], [5.192, 5.187, 16.508], [3.103, 2.287, 12.911], [8.166, 4.57, 20.182], [10.349, 2.381, 13.161], [3.447, 4.948, 16.401], [3.95, 4.415, 20.218], [7.568, 2.545, 18.519], [3.096, 6.649, 15.803], [10.441, 0.471, 12.841], [3.834, 0.908, 20.126], [3.346, 3.774, 15.066], [1.693, 2.304, 16.306], [3.616, 7.916, 12.056], [8.651, 4.424, 13.05], [7.271, 5.968, 17.99], [8.818, 4.243, 18.23], [8.794, 0.527, 16.415], [7.103, 4.596, 10.975], [0.161, 7.199, 16.553], [2.539, 0.886, 18.482], [6.805, 4.788, 12.912], [3.154, 4.334, 18.129], [5.258, 5.844, 12.701], [10.305, 9.478, 11.695], [8.26, 0.928, 20.302], [9.83, 9.108, 16.143], [3.209, 1.013, 22.1], [8.754, 0.885, 18.176], [3.2, 7.882, 22.161], [2.64, 1.872, 14.795], [9.161, 5.069, 16.373], [1.149, 9.663, 18.734], [6.844, 6.637, 16.314], [3.327, 8.57, 16.319], [3.761, 8.961, 14.447], [9.807, 2.598, 17.605], [7.24, 10.362, 18.427], [0.193, 4.6, 18.97], [3.468, 1.486, 10.142], [5.816, 4.42, 21.034], [8.117, 7.866, 16.002]]}, "structure_after_r2SCAN": {"cell_angstrom": [10.5, 10.5, 32.0], "elements": "O O Si O Si Si Si O O O O Si O O O O O O O Si O Si O Si O Si Si O O Si O Si O O O O O Si O O Si O Si Si O O Si O O O O Si Si O O O Si O Si O O O O O O O O Si O Si Si O O O O O Hf O O Hf Hf Hf O O Hf O O O O O Hf O O Hf Hf Hf Hf O O O O O Hf O Hf O O O Hf O O O O O O O Hf Hf Hf Hf Hf O Hf Hf O O O O O O Hf O O Hf O O O Hf O O Hf O O O O O O O O W Zr O O W Zr O O O O O Zr O O O O W O O O O Zr O W O W O Zr W Zr O O O O O O O", "tags": "101011100100100101101010100100100100001110111010000001001110011101100010112121111111211222211212121111211221211222221111112121111111211112211111111111111111111111111111111111111111111111", "positions_angstrom": [[1.563, 0.701, 11.551], [4.858, 1.587, 7.68], [4.983, 6.835, 9.542], [4.294, 5.002, 6.759], [10.026, 3.611, 12.094], [3.136, 1.164, 11.638], [0.371, 5.708, 15.612], [9.667, 4.363, 6.163], [8.791, 8.791, 8.307], [0.734, 4.593, 11.689], [9.619, 6.216, 7.826], [8.195, 3.984, 6.784], [4.075, 5.944, 10.53], [8.882, 0.385, 5.212], [7.023, 5.058, 6.428], [10.119, 9.949, 14.147], [2.601, 3.229, 5.947], [4.213, 1.138, 15.168], [9.244, 0.522, 9.752], [2.325, 1.642, 6.048], [8.442, 7.713, 19.993], [7.65, 1.052, 6.058], [6.069, 8.866, 12.879], [9.894, 7.629, 8.563], [5.242, 5.954, 19.395], [5.708, 5.776, 7.016], [1.197, 8.036, 6.287], [0.282, 7.013, 12.575], [0.794, 8.129, 7.884], [0.125, 5.529, 6.733], [5.954, 7.781, 10.427], [8.999, 10.402, 8.312], [2.305, 1.253, 7.651], [7.247, 5.792, 14.587], [0.942, 1.291, 5.305], [7.701, 0.554, 7.61], [5.988, 5.991, 8.603], [3.509, 1.893, 8.558], [7.086, 10.024, 10.779], [8.244, 7.824, 11.892], [4.007, 6.35, 12.09], [0.524, 9.231, 5.435], [6.853, 8.603, 11.49], [4.469, 9.15, 13.016], [0.73, 5.005, 14.216], [8.339, 3.732, 8.381], [1.154, 5.665, 12.805], [3.242, 3.494, 8.567], [4.696, 9.592, 7.124], [5.389, 7.23, 6.354], [7.774, 2.646, 6.005], [4.857, 0.524, 6.423], [4.173, 8.086, 7.032], [7.206, 2.092, 10.294], [3.883, 7.493, 8.525], [3.593, 0.827, 5.439], [7.984, 3.498, 9.973], [4.082, 10.487, 12.214], [9.86, 7.894, 11.594], [1.544, 5.079, 7.393], [6.196, 0.616, 5.524], [8.812, 0.891, 12.237], [6.383, 3.343, 13.372], [10.078, 7.319, 10.115], [0.556, 6.672, 5.666], [9.43, 3.227, 10.652], [2.749, 5.713, 12.817], [10.387, 0.167, 5.792], [2.803, 8.039, 6.171], [2.924, 4.26, 7.162], [8.051, 0.801, 10.811], [10.269, 0.291, 7.402], [5.644, 2.443, 23.295], [9.088, 0.709, 23.752], [6.698, 4.204, 24.735], [5.766, 7.684, 16.536], [2.423, 5.95, 25.712], [2.742, 9.29, 20.224], [6.142, 0.63, 20.848], [2.035, 5.991, 22.162], [7.155, 6.037, 20.195], [1.541, 2.316, 18.198], [10.663, 9.46, 21.004], [9.095, 7.698, 23.724], [10.108, 0.701, 25.49], [9.089, 4.214, 23.735], [3.69, 4.12, 21.962], [6.696, 0.703, 24.742], [8.894, 2.451, 25.836], [3.752, 7.702, 25.673], [7.586, 5.956, 24.117], [1.695, 0.681, 14.062], [10.594, 2.483, 21.196], [2.423, 9.447, 25.715], [4.708, 7.699, 23.84], [7.586, 2.452, 24.117], [2.076, 2.48, 22.02], [8.892, 5.946, 25.832], [8.135, 5.969, 22.07], [10.624, 5.967, 21.19], [9.824, 9.426, 17.947], [3.179, 5.936, 23.877], [10.11, 4.202, 25.477], [2.642, 2.618, 20.042], [7.128, 9.471, 20.125], [3.748, 0.699, 25.663], [0.671, 2.443, 24.774], [6.126, 7.755, 20.874], [7.586, 9.453, 24.12], [2.813, 5.877, 20.271], [5.632, 5.946, 23.308], [8.891, 9.447, 25.843], [0.67, 5.949, 24.776], [0.67, 9.447, 24.785], [6.695, 7.703, 24.744], [1.383, 4.196, 26.55], [4.698, 4.189, 23.835], [4.684, 0.709, 23.816], [4.286, 7.678, 20.025], [9.694, 4.229, 21.769], [7.068, 2.346, 20.263], [3.272, 7.429, 18.114], [10.108, 7.702, 25.486], [9.625, 7.734, 21.675], [3.75, 4.203, 25.662], [1.151, 0.696, 22.575], [1.16, 4.212, 22.619], [3.183, 9.47, 23.87], [0.685, 7.53, 18.901], [5.123, 9.398, 19.237], [1.679, 5.972, 18.586], [5.633, 9.456, 23.312], [1.383, 0.702, 26.559], [9.704, 0.706, 21.778], [1.688, 9.206, 16.662], [5.167, 2.39, 19.334], [1.101, 7.741, 22.619], [2.422, 2.448, 25.71], [1.382, 7.696, 26.557], [8.204, 9.461, 22.072], [2.07, 9.438, 22.127], [0.329, 0.837, 18.9], [8.159, 2.461, 22.074], [3.164, 2.426, 23.854], [1.664, 5.41, 16.571], [5.493, 5.088, 16.387], [3.207, 2.375, 12.736], [8.622, 4.394, 19.969], [10.587, 2.377, 12.983], [3.742, 5.012, 16.232], [4.347, 4.167, 20.009], [7.873, 2.419, 18.348], [3.537, 6.669, 15.502], [10.62, 0.459, 12.756], [4.19, 0.653, 19.878], [3.549, 3.882, 14.877], [2.002, 2.381, 16.223], [3.757, 7.931, 12.231], [8.861, 4.422, 12.92], [7.567, 5.792, 17.911], [9.188, 4.058, 18.017], [8.951, 0.403, 16.206], [7.207, 4.605, 10.94], [0.302, 7.272, 15.412], [2.8, 0.606, 18.328], [7.016, 4.817, 12.879], [3.379, 4.352, 17.964], [5.447, 5.848, 12.675], [10.392, 9.409, 11.683], [8.596, 0.685, 20.087], [10.139, 9.012, 15.978], [3.612, 0.735, 21.864], [8.98, 0.732, 17.943], [3.631, 7.666, 21.997], [2.848, 1.975, 14.629], [9.544, 5.125, 16.304], [1.278, 9.478, 18.739], [7.125, 6.578, 16.292], [3.636, 8.48, 16.36], [4.036, 9.131, 14.557], [10.078, 2.402, 17.336], [7.41, 10.29, 18.216], [0.606, 4.249, 18.753], [3.587, 1.438, 10.103], [6.236, 4.16, 20.812], [8.359, 7.828, 16.099]]}, "run_times": ["melt and quench of 2 cells with the learned potential PET-MAD, 64 runs (186 atoms): 4,592 to 6,851 s each on 4 vCPUs (AMD EPYC).", "r²SCAN relaxation, 128 runs (186 atoms): 148 to 1,033 s each on 16 vCPUs (AMD EPYC, Intel Xeon).", "HSE06 single point, 4 runs (186 atoms): 611 to 1,264 s each on 16 vCPUs (AMD EPYC, Intel Xeon)."]}